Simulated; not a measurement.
{"material": "amorphous Ti₀.₉Lu₀.₁O₁.₉₅ on monolayer MoSe₂", "family": "amorphous insulators on monolayer channels", "design": {"channel": "MoSe2", "host": "Ti", "guest": "Lu", "share": 0.1, "nitrogen": 0}, "what": "one cell of amorphous Ti₀.₉Lu₀.₁O₁.₉₅", "formula": "Lu4Ti32O70", "method": "Quenched from the melt with the learned potential PET-MAD, which also gave the vibrations, and relaxed with its cell in r²SCAN (our DFT code). The gap with vibrations is from one snapshot, so its difference from the gap at rest is noisy. A gap is at Γ. It passes over one filled level for every 20 anions, and up to as many empty ones that are spread over fewer than ten atoms. Our DFT code is version 0.2.0, and VASP is version 6.6.1, in our patched build r10. PET-MAD gives forces in two ways, as the gradient of its energy and by a quicker direct prediction, which needn't agree with it. This cell was quenched with the gradient, and the glasses in the method's own check against measurements with the direct forces. The optical permittivity is from r²SCAN in VASP.", "check_against_measurements": {"summary": "This method failed its check, against 20 barriers for holes by photoemission on MoS₂ and WS₂ of one or more layers. A change of insulator was 1.31 eV off (root mean square), where 0.5 was allowed and predicting no change gives 1.28. The values were 1.0 eV off, and the worst, one each of TiO₂ and ZnO, 2.5 eV. Three changes of channel on silica were 0.95 eV off, against 0.57. Six conduction edges by internal photoemission were from 0.4 eV too low to 1.4 eV too high. These figures are from before hydrogen was tethered to the anions in the melt. The channel's gap, which the barrier for electrons subtracts, is unchecked, as are the density, the permittivity and the bonds.", "properties": {}}, "caveats": ["By our own rule, a cell is partly crystallised if its cations' strongest Bragg peak is over half a perfect crystal's. Glassy ones have 0.15 to 0.4 of it, and some lie between.", "The hybrid's gaps of these glasses can miss those of real films by about 2 eV either way. Silica's is 9.9 eV against a measured 8.9 (Afanas'ev and Stesmans, 2000)."], "quench_ps": 13.8, "partly_crystallised": false, "density_g_cm3": 4.043, "optical_permittivity_zz": 4.614, "gap_ev": {"r2scan": 3.274, "hse06": 4.472, "dielectric_dependent_pbe0": 4.92, "dielectric_dependent_pbe0_with_vibrations": 4.651}, "cations": {"Lu": {"anions_around": 6.25, "median_bond_angstrom": 2.242}, "Ti": {"anions_around": 5.625, "median_bond_angstrom": 1.95}}, "largest_force_left_ev_angstrom": 0.05, "structure_from_learned_potential": {"lattice_angstrom": [[11.123, 0.0, 0.0], [0.0, 11.123, 0.0], [0.0, 0.0, 11.123]], "sites_fractional": [["Ti", 0.7335, 0.1485, 0.8555], ["O", 0.048, 0.8656, 0.9537], ["O", 0.3049, 0.9249, 0.1834], ["Ti", 0.0301, 0.3284, 0.5648], ["O", 0.3651, 0.413, 0.4803], ["O", 0.5962, 0.2013, 0.7362], ["O", 0.5215, 0.8331, 0.2041], ["Ti", 0.456, 0.4224, 0.3201], ["O", 0.9915, 0.3013, 0.7318], ["O", 0.9269, 0.429, 0.1857], ["O", 0.0015, 0.8644, 0.43], ["O", 0.9087, 0.0838, 0.8769], ["O", 0.0682, 0.5892, 0.4046], ["O", 0.1493, 0.1651, 0.8445], ["Ti", 0.9067, 0.8674, 0.3065], ["Lu", 0.7926, 0.7299, 0.9557], ["Ti", 0.955, 0.0186, 0.0353], ["O", 0.9343, 0.7135, 0.2222], ["Ti", 0.542, 0.8695, 0.8151], ["Ti", 0.1984, 0.0368, 0.2004], ["O", 0.2291, 0.7322, 0.0892], ["Ti", 0.5667, 0.5235, 0.0969], ["Ti", 0.3997, 0.8192, 0.0961], ["O", 0.677, 0.6659, 0.106], ["O", 0.1212, 0.0705, 0.0482], ["O", 0.3154, 0.8981, 0.5344], ["O", 0.9484, 0.5051, 0.6474], ["Ti", 0.2149, 0.2057, 0.0064], ["O", 0.7688, 0.3103, 0.8069], ["O", 0.7958, 0.5582, 0.8467], ["O", 0.09, 0.1707, 0.579], ["O", 0.5516, 0.57, 0.2686], ["Ti", 0.3689, 0.4367, 0.8852], ["Ti", 0.4191, 0.7604, 0.5602], ["O", 0.054, 0.4886, 0.8636], ["Ti", 0.0612, 0.7511, 0.0947], ["O", 0.2886, 0.1655, 0.1453], ["O", 0.8284, 0.0078, 0.2981], ["O", 0.1052, 0.5654, 0.1626], ["Ti", 0.2887, 0.5707, 0.1313], ["Lu", 0.1197, 0.9722, 0.52], ["O", 0.8714, 0.8241, 0.7946], ["Lu", 0.6245, 0.5519, 0.7595], ["Ti", 0.8138, 0.9563, 0.698], ["Ti", 0.6766, 0.7795, 0.5163], ["Ti", 0.7201, 0.2503, 0.6111], ["O", 0.3482, 0.1458, 0.6222], ["Ti", 0.8147, 0.5025, 0.5437], ["O", 0.6861, 0.421, 0.6173], ["O", 0.8147, 0.1289, 0.6745], ["Ti", 0.0379, 0.8514, 0.7909], ["Ti", 0.2043, 0.5112, 0.4326], ["Ti", 0.4345, 0.1993, 0.7557], ["O", 0.5644, 0.8449, 0.6247], ["Ti", 0.0464, 0.462, 0.0382], ["O", 0.7782, 0.9042, 0.5549], ["O", 0.9828, 0.9756, 0.6744], ["O", 0.4294, 0.3815, 0.7252], ["O", 0.7335, 0.6455, 0.5928], ["O", 0.5161, 0.498, 0.9207], ["O", 0.3893, 0.8182, 0.7378], ["O", 0.5268, 0.7409, 0.4336], ["O", 0.0343, 0.9103, 0.1817], ["O", 0.4824, 0.6098, 0.6413], ["O", 0.1166, 0.3197, 0.0634], ["O", 0.2996, 0.5334, 0.298], ["O", 0.4279, 0.6493, 0.0839], ["O", 0.2897, 0.6351, 0.5308], ["O", 0.1855, 0.0724, 0.3662], ["Ti", 0.8861, 0.4229, 0.8228], ["O", 0.3554, 0.2677, 0.9052], ["O", 0.5958, 0.0705, 0.2406], ["O", 0.627, 0.7348, 0.8417], ["O", 0.9069, 0.3718, 0.9781], ["O", 0.1691, 0.4491, 0.6085], ["O", 0.8329, 0.538, 0.3868], ["O", 0.6032, 0.377, 0.3588], ["O", 0.6412, 0.1753, 0.4934], ["O", 0.9012, 0.1504, 0.1116], ["O", 0.4282, 0.2462, 0.3324], ["O", 0.8698, 0.325, 0.5213], ["O", 0.4349, 0.0402, 0.8042], ["O", 0.7449, 0.7818, 0.3527], ["O", 0.8134, 0.9305, 0.0659], ["Ti", 0.5953, 0.2083, 0.3391], ["Ti", 0.8153, 0.3187, 0.121], ["O", 0.0927, 0.7152, 0.7235], ["O", 0.9678, 0.654, 0.0032], ["O", 0.7423, 0.2336, 0.2439], ["O", 0.68, 0.9826, 0.8107], ["Ti", 0.0268, 0.1414, 0.7527], ["O", 0.1784, 0.9528, 0.729], ["Ti", 0.7413, 0.0674, 0.1718], ["Ti", 0.3311, 0.9666, 0.6917], ["Ti", 0.6188, 0.7201, 0.2583], ["Lu", 0.2785, 0.2215, 0.4517], ["O", 0.7008, 0.165, 0.0074], ["O", 0.4344, 0.4265, 0.1481], ["O", 0.6881, 0.4147, 0.0888], ["O", 0.4688, 0.8762, 0.9639], ["Ti", 0.3613, 0.5038, 0.6273], ["O", 0.2508, 0.4844, 0.9973], ["O", 0.2797, 0.5441, 0.7781], ["Ti", 0.1121, 0.5549, 0.729], ["Ti", 0.9585, 0.5639, 0.2848], ["O", 0.1313, 0.3508, 0.4197]]}, "structure_after_r2scan": {"lattice_angstrom": [[11.145, -0.091, 0.234], [-0.091, 11.039, -0.04], [0.234, -0.04, 11.194]], "sites_fractional": [["Ti", 0.7371, 0.1503, 0.8523], ["O", 0.0472, 0.8637, 0.9522], ["O", 0.2994, 0.9265, 0.1848], ["Ti", 0.0342, 0.3249, 0.5686], ["O", 0.3651, 0.4124, 0.4768], ["O", 0.5986, 0.203, 0.7407], ["O", 0.5143, 0.8333, 0.2053], ["Ti", 0.4546, 0.4167, 0.3149], ["O", 0.9981, 0.2958, 0.7325], ["O", 0.917, 0.432, 0.1775], ["O", 0.0042, 0.8596, 0.4261], ["O", 0.9197, 0.0821, 0.8735], ["O", 0.0643, 0.5781, 0.4054], ["O", 0.1622, 0.1803, 0.8459], ["Ti", 0.9069, 0.8651, 0.3095], ["Lu", 0.7897, 0.7329, 0.9565], ["Ti", 0.959, 0.0183, 0.0308], ["O", 0.9362, 0.7106, 0.2281], ["Ti", 0.5398, 0.8718, 0.8136], ["Ti", 0.1956, 0.0401, 0.2006], ["O", 0.2257, 0.7311, 0.0888], ["Ti", 0.5597, 0.5259, 0.0944], ["Ti", 0.396, 0.8192, 0.0979], ["O", 0.6711, 0.67, 0.1056], ["O", 0.1266, 0.0696, 0.0459], ["O", 0.3106, 0.8976, 0.5409], ["O", 0.9493, 0.5054, 0.6542], ["Ti", 0.2178, 0.2095, 0.0087], ["O", 0.7749, 0.3095, 0.796], ["O", 0.7909, 0.5575, 0.8491], ["O", 0.1019, 0.1671, 0.5811], ["O", 0.5416, 0.5724, 0.2675], ["Ti", 0.3704, 0.4381, 0.8815], ["Ti", 0.4159, 0.7615, 0.565], ["O", 0.0531, 0.4928, 0.8648], ["Ti", 0.0569, 0.7509, 0.0938], ["O", 0.2866, 0.1709, 0.1474], ["O", 0.8316, 0.0086, 0.3036], ["O", 0.1003, 0.5619, 0.1603], ["Ti", 0.2797, 0.5696, 0.1307], ["Lu", 0.1223, 0.9663, 0.5166], ["O", 0.8703, 0.8251, 0.7957], ["Lu", 0.6246, 0.5583, 0.7561], ["Ti", 0.8163, 0.9543, 0.6938], ["Ti", 0.6757, 0.7786, 0.5157], ["Ti", 0.7253, 0.2515, 0.6109], ["O", 0.3538, 0.1436, 0.6249], ["Ti", 0.8201, 0.5041, 0.5471], ["O", 0.6874, 0.4228, 0.6163], ["O", 0.8119, 0.1238, 0.6718], ["Ti", 0.0358, 0.8535, 0.7905], ["Ti", 0.2033, 0.5102, 0.4342], ["Ti", 0.4372, 0.2004, 0.7571], ["O", 0.564, 0.8474, 0.6265], ["Ti", 0.0388, 0.4567, 0.038], ["O", 0.7823, 0.9007, 0.5517], ["O", 0.9845, 0.9716, 0.6681], ["O", 0.4292, 0.3813, 0.721], ["O", 0.7362, 0.6484, 0.5942], ["O", 0.5153, 0.502, 0.9179], ["O", 0.3838, 0.8204, 0.7395], ["O", 0.5254, 0.7458, 0.4363], ["O", 0.0309, 0.9103, 0.1795], ["O", 0.4821, 0.6109, 0.6393], ["O", 0.1098, 0.3172, 0.0653], ["O", 0.2934, 0.5285, 0.2941], ["O", 0.4226, 0.6485, 0.0846], ["O", 0.2902, 0.6345, 0.533], ["O", 0.1851, 0.0723, 0.3667], ["Ti", 0.8872, 0.4275, 0.8202], ["O", 0.3651, 0.2696, 0.9084], ["O", 0.6009, 0.0663, 0.2448], ["O", 0.6266, 0.7394, 0.8402], ["O", 0.9038, 0.3675, 0.9722], ["O", 0.1687, 0.4473, 0.6093], ["O", 0.8293, 0.5327, 0.3897], ["O", 0.6025, 0.3776, 0.3473], ["O", 0.6428, 0.1819, 0.4945], ["O", 0.905, 0.1471, 0.1108], ["O", 0.4301, 0.2393, 0.3337], ["O", 0.8745, 0.3239, 0.5264], ["O", 0.4328, 0.0399, 0.8052], ["O", 0.7416, 0.7807, 0.3502], ["O", 0.814, 0.9291, 0.0679], ["Ti", 0.5968, 0.2069, 0.3409], ["Ti", 0.8025, 0.3175, 0.1107], ["O", 0.0972, 0.7199, 0.7206], ["O", 0.9601, 0.6542, 0.0082], ["O", 0.7447, 0.233, 0.2431], ["O", 0.6806, 0.9843, 0.8127], ["Ti", 0.0465, 0.1389, 0.7552], ["O", 0.1723, 0.9694, 0.7418], ["Ti", 0.7508, 0.0629, 0.1789], ["Ti", 0.3271, 0.9704, 0.6964], ["Ti", 0.6115, 0.7229, 0.2593], ["Lu", 0.2801, 0.2184, 0.4577], ["O", 0.7135, 0.1788, 0.0052], ["O", 0.4355, 0.4201, 0.1465], ["O", 0.6829, 0.4183, 0.0865], ["O", 0.4645, 0.8768, 0.9641], ["Ti", 0.3625, 0.5014, 0.6238], ["O", 0.2529, 0.4795, 0.9968], ["O", 0.279, 0.5433, 0.7763], ["Ti", 0.1166, 0.5576, 0.7302], ["Ti", 0.9567, 0.5582, 0.2845], ["O", 0.1362, 0.3457, 0.4231]]}, "run_times": ["r²SCAN and HSE06 on the channel in our DFT code, 2 runs (3 to 12 atoms): 10 to 58 s each on 16 vCPUs (AMD EPYC).", "melt and quench of the film with PET-MAD, 16 runs (133 atoms): 1,618 to 2,297 s each on 4 vCPUs (AMD EPYC).", "relaxation of the sheet on the film with PET-MAD and D3, 16 runs (169 atoms): 446 to 857 s each on 4 vCPUs (AMD EPYC).", "r²SCAN+rVV10 relaxation of the stack in our DFT code, 15 runs (169 atoms): 89 to 250 s each on 16 vCPUs (AMD EPYC).", "melt, quench and vibrations of the glass with PET-MAD, on its energy's gradient, 6 runs (106 atoms): 4,330 to 4,583 s each on 4 vCPUs (AMD EPYC).", "r²SCAN relaxation of the glass in our DFT code, 6 runs (106 atoms): 146 to 385 s each on 16 vCPUs (AMD EPYC).", "levels of the glass in our DFT code, once with HSE06 and twice with dielectric-dependent PBE0, 6 runs (106 atoms): 308 to 841 s each on 16 vCPUs (AMD EPYC).", "r²SCAN+rVV10 relaxation of the stack in our DFT code, with no result as it stopped with an error, 2 runs: 233 to 266 s each on 16 vCPUs (AMD EPYC, Intel Xeon)."]}